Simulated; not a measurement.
{"material": "amorphous SiO₂/largely crystalline HfO₂ with an oxide layer of 75% La and 25% Rb", "family": "dipole layers between amorphous silica and largely crystalline hafnia", "design": {"dopant": "Rb", "codopant": "La", "share": 75}, "added_cations_1e14_per_cm2": {"La": 5.44, "Rb": 1.81}, "method": "Learned potentials made this structure. NEP89 quenched the two films, and PET-MAD relaxed them, and then, with every mass set to 25 u, melted the middle of the stack at 5000 K, held it at 3200 K for 4.5 ps, cooled it to 1400 K in 9 ps and then to 100 K, and relaxed it. r²SCAN at 500 eV (PAW, Γ point, dipole correction) then relaxed it for up to 12 steps, towards 0.12 eV/Å. Atoms tagged 0 stayed where the potentials put them, and those tagged 2 moved as one body. The undoped stacks' and crystalline oxides' values were calculated beforehand in the DFT code, with the same PAW files. A threshold shift is the vacuum step of a blank, which is the same stack with a layer of HfO₂, less this stack's.", "check_against_measurements": "This method missed its check: for six elements, differences between mean shifts were 0.32 V off, where 0.25 was allowed and predicting no change gives 0.44. That supports a large change's direction, and not its size. The other quantities are unchecked. No measured shift was compared for Rb.", "limits": "There is no silicon channel, gate metal or fixed charge, and the layer was put at the interface by hand. The potentials have no explicit long-range electrostatics. PET-MAD's energies favour large dipoles more than r²SCAN's do, so it probably exaggerates differences between layers. The slab's free faces can set its gap. The melt's height is fixed by an assumed volume for each oxide, which the added thickness mostly repeats.", "note": "This is one small glass. Its step scatters from glass to glass by 0.6 to 1.2 V, depending on the layer, so only the mean of many is a prediction. A state's shares are as the DFT code divides it among the atoms, and another division would give other shares.", "zero_of_the_shifts": "The blank only adds HfO₂ to HfO₂, which should shift nothing, yet its vacuum step lies 0.26 ± 0.05 V from that of the stack with no layer, for an unknown cause. So the zero of these shifts is unsure by about that much, and those from the blank were mostly more negative than the measured ones.", "threshold_shift_of_all_cells_V": {"mean": -1.153, "standard_error": 0.085, "cells": 126, "mean_from_the_stack_with_no_layer": -0.885}, "r2SCAN": {"vacuum_step_hafnia_less_silica_eV": 0.326, "slab_gap_eV": 3.266, "highest_filled_state_shares": {"O": 0.95, "Si": 0.0, "Hf": 0.04, "La": 0.01, "Rb": 0.0}, "lowest_empty_state_shares": {"O": 0.62, "Si": 0.35, "Hf": 0.0, "La": 0.01, "Rb": 0.02}, "threshold_shift_V": -2.003, "largest_force_left_eV_per_angstrom": 0.115, "dopants": {"La": {"effective_coordination_number": 5.42, "oxygen_bond_angstrom": 2.421, "share_of_its_oxygens_on_Si": 0.38, "share_of_its_oxygens_on_Hf": 0.65}, "Rb": {"effective_coordination_number": 6.56, "oxygen_bond_angstrom": 3.027, "share_of_its_oxygens_on_Si": 0.67, "share_of_its_oxygens_on_Hf": 0.47}}, "Si_O_Si_bridges": 43, "oxygens_on_one_Si": 9, "O_O_bonds": 0}, "structure_from_the_learned_potentials": {"cell_angstrom": [10.5, 10.5, 30.0], "elements": "O O O O Si O O Si Si Si O O Si O O O O Si Si O O O O O Si Si O Si O O O O O Si Si Si O Si Si Si Si O O O O O O Si O O O O O O O O O O Si Si Si O O Si O O Si O O O Si O O O Hf O O Hf O O O Hf O O Hf O Hf Hf O O O O Hf Hf Hf O O O Hf Hf O O O O O O O Hf Hf Hf Hf O O Hf Hf O O O O Hf O O Hf Hf O Hf O Hf O O O Hf O O O O O O Hf O O O O O La La Rb O O La O La O O Rb La O La O O O O", "tags": "010010111110011101101110100110101000000001110010011010100001000001101110212112121222212221121112211222222211111112221111121121121212121222221211111111111111111111", "positions_angstrom": [[6.782, 2.084, 7.672], [8.568, 8.614, 11.054], [2.41, 1.189, 8.47], [6.141, 0.869, 5.433], [10.343, 7.291, 14.801], [6.708, 7.78, 6.701], [5.334, 7.509, 11.989], [9.181, 1.324, 12.042], [0.174, 5.272, 9.909], [5.726, 8.734, 13.002], [3.467, 4.105, 13.061], [4.824, 8.987, 5.554], [7.979, 6.825, 7.119], [4.944, 2.168, 12.094], [4.77, 6.208, 9.89], [7.285, 8.484, 13.432], [10.348, 5.186, 8.354], [2.654, 0.331, 9.824], [8.551, 7.339, 10.062], [9.706, 1.882, 8.075], [9.355, 0.951, 10.464], [9.007, 10.396, 12.889], [9.962, 6.6, 10.448], [5.014, 4.557, 7.87], [5.313, 0.837, 11.22], [10.426, 5.354, 6.739], [1.465, 5.712, 6.287], [1.51, 0.906, 12.598], [2.136, 9.313, 9.509], [2.702, 5.34, 8.565], [0.151, 1.856, 12.53], [10.083, 3.88, 6.182], [1.338, 9.973, 13.237], [9.359, 0.531, 8.909], [7.016, 2.098, 6.06], [4.957, 0.007, 6.161], [5.346, 5.989, 5.611], [6.513, 0.741, 8.529], [1.21, 9.049, 8.193], [5.143, 7.518, 6.221], [9.977, 2.309, 6.528], [7.322, 6.399, 10.53], [8.099, 2.265, 12.692], [2.388, 1.742, 13.671], [9.336, 6.486, 6.244], [7.905, 10.429, 8.548], [4.149, 0.174, 10.324], [2.366, 6.455, 7.438], [0.948, 1.643, 6.194], [5.75, 10.133, 12.174], [6.342, 1.243, 10.055], [7.331, 5.355, 7.308], [9.752, 7.85, 13.366], [8.602, 1.874, 5.72], [3.942, 3.746, 10.289], [1.222, 7.476, 7.983], [6.362, 3.542, 5.659], [3.753, 7.246, 7.084], [2.174, 0.802, 6.874], [5.826, 6.238, 11.125], [5.979, 4.816, 6.589], [10.334, 9.829, 8.468], [5.356, 10.391, 7.758], [4.13, 4.898, 9.186], [1.809, 9.721, 6.845], [0.832, 6.104, 14.38], [4.444, 3.745, 11.866], [3.577, 0.885, 6.053], [0.863, 4.388, 10.94], [5.708, 4.812, 11.877], [8.688, 8.836, 12.687], [8.545, 7.534, 8.439], [7.709, 5.594, 22.741], [9.932, 4.28, 19.68], [2.457, 6.713, 23.038], [1.992, 9.159, 19.949], [2.568, 4.02, 19.63], [9.459, 1.461, 23.039], [6.539, 3.121, 15.713], [7.706, 8.12, 22.549], [5.849, 1.882, 20.905], [4.207, 4.129, 24.138], [4.199, 2.873, 22.554], [5.957, 8.086, 24.5], [2.456, 1.464, 23.039], [5.602, 4.463, 19.697], [5.959, 6.712, 23.032], [4.206, 9.378, 24.135], [2.46, 5.279, 24.567], [0.152, 10.13, 17.845], [6.06, 7.399, 16.705], [0.704, 8.119, 22.551], [7.981, 8.51, 20.505], [9.515, 8.556, 17.291], [4.284, 3.184, 20.433], [5.96, 5.278, 24.561], [0.705, 2.87, 22.556], [1.056, 2.042, 18.688], [5.963, 3.587, 17.548], [5.958, 1.462, 23.037], [9.458, 2.834, 24.509], [2.455, 8.086, 24.507], [5.957, 0.026, 24.564], [2.458, 0.028, 24.565], [4.207, 0.347, 22.745], [7.707, 2.87, 22.553], [7.346, 5.018, 17.933], [0.651, 7.599, 20.307], [5.788, 0.566, 19.116], [0.887, 3.135, 20.433], [3.931, 8.15, 20.34], [4.293, 7.114, 18.731], [8.009, 7.79, 18.594], [0.707, 9.375, 24.136], [7.708, 9.374, 24.134], [9.458, 0.024, 24.566], [4.541, 9.944, 20.089], [6.077, 0.52, 14.801], [6.116, 7.397, 20.603], [6.239, 9.24, 15.902], [9.372, 6.872, 20.98], [7.708, 0.345, 22.747], [2.591, 3.099, 17.621], [6.24, 6.677, 18.518], [9.456, 8.083, 24.504], [0.728, 0.233, 19.722], [4.429, 2.252, 18.652], [7.709, 4.128, 24.134], [7.389, 10.231, 19.89], [9.456, 5.277, 24.563], [0.22, 7.134, 18.383], [0.708, 4.126, 24.14], [2.304, 1.608, 20.936], [5.956, 2.837, 24.505], [5.474, 10.177, 17.377], [0.708, 0.343, 22.746], [0.709, 5.592, 22.747], [2.456, 2.837, 24.511], [9.459, 6.711, 23.034], [4.199, 8.122, 22.551], [9.863, 1.638, 20.774], [4.206, 5.596, 22.746], [2.869, 1.571, 16.373], [2.404, 6.793, 20.96], [7.879, 3.246, 20.222], [1.078, 3.8, 13.996], [3.231, 6.773, 16.204], [0.486, 8.519, 15.677], [1.899, 1.015, 11.031], [9.872, 5.105, 17.495], [4.87, 8.652, 14.333], [4.523, 2.174, 14.793], [4.171, 4.023, 16.7], [10.342, 2.239, 15.275], [2.182, 7.577, 12.218], [8.089, 1.585, 15.03], [9.247, 6.842, 15.941], [1.115, 0.354, 15.616], [7.108, 2.149, 18.353], [9.906, 9.296, 20.307], [8.23, 9.673, 16.165], [1.336, 4.259, 16.608]]}, "structure_after_r2SCAN": {"cell_angstrom": [10.5, 10.5, 30.0], "elements": "O O O O Si O O Si Si Si O O Si O O O O Si Si O O O O O Si Si O Si O O O O O Si Si Si O Si Si Si Si O O O O O O Si O O O O O O O O O O Si Si Si O O Si O O Si O O O Si O O O Hf O O Hf O O O Hf O O Hf O Hf Hf O O O O Hf Hf Hf O O O Hf Hf O O O O O O O Hf Hf Hf Hf O O Hf Hf O O O O Hf O O Hf Hf O Hf O Hf O O O Hf O O O O O O Hf O O O O O La La Rb O O La O La O O Rb La O La O O O O", "tags": "010010111110011101101110100110101000000001110010011010100001000001101110212112121222212221121112211222222211111112221111121121121212121222221211111111111111111111", "positions_angstrom": [[6.782, 2.084, 7.672], [8.583, 8.623, 11.023], [2.41, 1.189, 8.47], [6.141, 0.869, 5.433], [10.492, 7.32, 14.704], [6.708, 7.78, 6.701], [5.359, 7.505, 11.982], [9.175, 1.331, 12.037], [0.184, 5.256, 9.911], [5.766, 8.717, 13.011], [3.53, 4.147, 13.024], [4.824, 8.987, 5.554], [7.979, 6.825, 7.119], [4.981, 2.177, 12.065], [4.754, 6.214, 9.887], [7.333, 8.462, 13.4], [10.348, 5.186, 8.354], [2.636, 0.341, 9.829], [8.555, 7.334, 10.061], [9.706, 1.882, 8.075], [9.357, 0.957, 10.454], [9.034, 10.39, 12.868], [9.94, 6.558, 10.452], [5.014, 4.557, 7.87], [5.316, 0.82, 11.23], [10.426, 5.354, 6.739], [1.465, 5.712, 6.287], [1.511, 0.944, 12.534], [2.146, 9.315, 9.497], [2.702, 5.34, 8.565], [0.139, 1.876, 12.534], [10.083, 3.88, 6.182], [1.381, 9.981, 13.11], [9.359, 0.531, 8.909], [7.016, 2.098, 6.06], [4.957, 0.007, 6.161], [5.346, 5.989, 5.611], [6.513, 0.741, 8.529], [1.21, 9.049, 8.193], [5.143, 7.518, 6.221], [9.977, 2.309, 6.528], [7.311, 6.407, 10.484], [8.054, 2.233, 12.654], [2.473, 1.743, 13.558], [9.336, 6.486, 6.244], [7.905, 10.429, 8.548], [4.115, 0.181, 10.37], [2.366, 6.455, 7.438], [0.948, 1.643, 6.194], [5.756, 10.115, 12.175], [6.322, 1.222, 10.045], [7.331, 5.355, 7.308], [9.815, 7.851, 13.298], [8.602, 1.874, 5.72], [3.959, 3.726, 10.263], [1.222, 7.476, 7.983], [6.362, 3.542, 5.659], [3.753, 7.246, 7.084], [2.174, 0.802, 6.874], [5.834, 6.24, 11.109], [5.979, 4.816, 6.589], [10.334, 9.829, 8.468], [5.356, 10.391, 7.758], [4.13, 4.898, 9.186], [1.809, 9.721, 6.845], [0.977, 6.148, 14.252], [4.483, 3.746, 11.83], [3.577, 0.885, 6.053], [0.96, 4.402, 10.901], [5.757, 4.792, 11.817], [8.732, 8.834, 12.658], [8.545, 7.534, 8.439], [8.098, 5.813, 22.641], [10.278, 4.395, 19.614], [2.846, 6.932, 22.938], [2.273, 9.358, 19.757], [2.87, 4.168, 19.419], [9.848, 1.68, 22.939], [6.78, 3.126, 15.577], [8.096, 8.339, 22.449], [6.21, 2.06, 20.767], [4.596, 4.348, 24.038], [4.588, 3.092, 22.454], [6.347, 8.305, 24.4], [2.846, 1.683, 22.939], [5.831, 4.633, 19.454], [6.348, 6.931, 22.932], [4.596, 9.597, 24.035], [2.849, 5.498, 24.467], [0.31, 10.229, 17.658], [6.305, 7.292, 16.65], [1.093, 8.338, 22.451], [8.273, 8.563, 20.388], [9.71, 8.573, 17.201], [4.552, 3.264, 20.32], [6.35, 5.496, 24.461], [1.094, 3.089, 22.456], [1.396, 2.12, 18.593], [6.258, 3.631, 17.416], [6.348, 1.681, 22.937], [9.847, 3.053, 24.409], [2.844, 8.305, 24.407], [6.346, 0.245, 24.464], [2.848, 0.247, 24.465], [4.596, 0.566, 22.645], [8.096, 3.089, 22.453], [7.724, 4.978, 17.85], [0.993, 7.755, 20.186], [6.076, 0.639, 19.014], [1.25, 3.255, 20.328], [4.265, 8.334, 20.262], [4.596, 7.294, 18.662], [8.274, 7.749, 18.512], [1.096, 9.594, 24.036], [8.097, 9.593, 24.034], [9.848, 0.244, 24.466], [4.816, 10.156, 20.096], [6.209, 0.471, 14.815], [6.42, 7.469, 20.559], [6.381, 9.156, 15.889], [9.743, 7.022, 20.878], [8.097, 0.564, 22.647], [2.894, 3.195, 17.495], [6.478, 6.628, 18.51], [9.846, 8.302, 24.404], [0.912, 0.313, 19.481], [4.746, 2.338, 18.518], [8.098, 4.347, 24.034], [7.678, 10.281, 19.751], [9.846, 5.496, 24.463], [0.534, 7.251, 18.271], [1.097, 4.345, 24.04], [2.856, 1.986, 20.867], [6.346, 3.056, 24.405], [5.669, 10.073, 17.399], [1.097, 0.562, 22.646], [1.099, 5.811, 22.647], [2.846, 3.056, 24.411], [9.849, 6.93, 22.934], [4.588, 8.341, 22.451], [10.238, 1.772, 20.66], [4.596, 5.815, 22.646], [3.119, 1.65, 16.246], [2.755, 7.003, 20.856], [8.218, 3.295, 20.067], [1.233, 3.812, 14.025], [3.413, 6.783, 16.186], [0.658, 8.55, 15.553], [1.822, 1.083, 10.949], [10.15, 5.191, 17.449], [4.93, 8.618, 14.352], [4.756, 2.222, 14.702], [4.455, 4.08, 16.549], [10.518, 2.197, 15.271], [2.272, 7.58, 12.129], [8.27, 1.489, 15.08], [9.426, 6.873, 15.868], [1.382, 0.363, 15.523], [7.409, 2.165, 18.172], [10.165, 9.395, 20.135], [8.36, 9.625, 16.108], [1.593, 4.299, 16.463]]}, "run_times": ["melt and quench of 2 cells with the learned potential PET-MAD, 64 runs (162 atoms): 1,971 to 5,144 s each on 4 vCPUs (AMD EPYC, Intel Xeon).", "r²SCAN relaxation, 126 runs (162 atoms): 99 to 1,410 s each on 16 vCPUs (AMD EPYC, Intel Xeon).", "HSE06 single point, 4 runs (162 atoms): 381 to 1,614 s each on 16 vCPUs (AMD EPYC, Intel Xeon)."]}